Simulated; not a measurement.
{"formula": "Rb2Ca2BiP", "space_group": "P4mm", "property": "refractive index and optical absorption", "method": {"name": "r²SCAN+rVV10 by independent particles, moved to HSE06's gap, without excitons, local fields, phonons or spin–orbit coupling", "program": "dft", "known_error": "In our tests on 54 crystals with direct gaps over 1.2 eV, it missed the refractive index measured below the gap by 3% on average, while Abbe numbers were about a quarter too high, and absorption near the edge was often only half the measured."}, "notes": ["If p, d or f levels of Bi form a band edge, spin–orbit coupling mixes them, which can shrink the spread between polarisations.", "The onsets share the error of HSE06's gap. In our tests on 56 compounds of Tl, Pb or Bi, HSE06 without spin–orbit coupling missed the measured gap by 0.5 eV on average, and was usually too wide.", "The remaining notes are on the crystal's structure and ground state.", "Without spin–orbit coupling, the gap in r²SCAN+rVV10 of a compound of Pb, Bi or Po can be far wider than the real one, as it is in PbTe and Bi₂Te₃.", "With spin–orbit coupling a gap in r²SCAN+rVV10 is usually too narrow, so it needn't be nearer the real one than the gap without."], "caution": "Some of these results are doubtful; see the notes after them.", "values": {"refractive_index_at_long_wavelengths": 2.48, "electronic_permittivity": 6.13, "refractive_index_at_589_nm": 2.95, "refractive_index_at_589_nm_by_polarisation": {"across c": 2.91, "along c": 3.03}, "birefringence_at_long_wavelengths": 0.001, "birefringence_at_589_nm": 0.118, "abbe_number": null, "onset_of_direct_absorption_at_1_per_μm_eV": 1.8, "onset_above_band_gap_eV": 0.1, "onset_of_direct_absorption_at_10_per_μm_eV": 2.53, "direct_absorption_at_589_nm_per_μm": 2.1, "efficiency_of_an_ideal_solar_cell_0.5_μm_thick_by_direct_absorption_percent": 24.3}, "structure": {"cell": {"a": 5.204, "c": 8.209}, "sites": [["Rb", "1a", 0, 0, 0], ["Rb", "1b", 0.5, 0.5, 0.2599], ["Ca", "2c", 0.5, 0, 0.6556], ["Bi", "1a", 0, 0, 0.4344], ["P", "1b", 0.5, 0.5, 0.8164]], "relaxed_in": "r²SCAN+rVV10", "starting_structure": "a calculated one from the Open Quantum Materials Database"}, "ground_state": {"method": "r²SCAN+rVV10", "program": "dft", "energy_above_hull_meV_per_atom": 32, "magnetic_order": "none"}, "notes_on_the_results": {"notes": ["Every transition is moved up by 0.15 eV, which makes the least direct gap 1.71 eV, as in HSE06. That is also its band gap, to within 0.02 eV.", "The transition across r²SCAN+rVV10's least direct gap, at Γ, is allowed: its Kane energy 2|p|²/m is 2.32 eV, as a mean over polarisations (3.5 across c and 0.00 along c). That is summed over the 2 transitions within about 0.03 eV of the lowest.", "Some polarisation reaches 1 per μm at 1.75 eV, and at 2.25 eV all of them do, a spread of 0.50 eV. By axis, it is first reached at 1.75 eV across c and 2.25 eV along c.", "Up to 9 eV, the mean ε₂, smoothed by 0.1 eV, has peaks of 11 at 3.5 eV, 9.5 at 4.2 eV and 2.2 at 8.3 eV.", "Light of 589 nm lies above the direct gap, so the index there is the real part of a complex one, which we haven't tested and which can change fast with the wavelength. The mean index rises by 0.4900 from 656 to 486 nm, for an Abbe number of 4.0, which doesn't count, since the crystal absorbs at or near those wavelengths.", "Sunlight (AM1.5G) offers 22.6 mA/cm² above the band gap of 1.70 eV, of which a film 500 nm thick on a mirror, with no reflection at its front, absorbs 19.0. With only the radiative loss of a perfect absorber with that gap, a film's efficiency would be 24.3%.", "Spin–orbit coupling, which is left out, narrows the least direct gap by 0.47 eV, and may move the onsets by as much. The absorption at 589 nm could then be much stronger. A solar cell's efficiency could be far from this one."]}, "run_times": {"this_property": ["HSE06 single point with band energies (6 atoms, 75 k-points, bands at 5 k-points): 17 s on 16 vCPUs (Intel Xeon).", "r²SCAN+rVV10 single point with independent-particle optics (6 atoms, 72 k-points, 78 bands, k·p interpolation between the k-points): 24 s on 4 vCPUs (AMD EPYC).", "r²SCAN+rVV10 single point with independent-particle optics (6 atoms, 72 k-points, 1 k-point for the optics, 24 empty bands): 20 s on 4 vCPUs (Intel Xeon).", "Together these used 7.5 vCPU-minutes."]}}